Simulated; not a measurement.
{"formula": "YFe2Si2", "space_group": "I4/mmm", "property": "surface energy and work function", "of": {"face": "(0 0 1)", "termination": "half a plane of Y, with Si at 1.20 Å beneath it as cut"}, "method": {"name": "r²SCAN on a slab", "program": "dft", "known_error": "In our r²SCAN tests on four faces of Fe and Ni, work functions were 0.25 to 1.0 eV too low, and Fe's mean surface energy matched measurement; other magnets' are untested."}, "notes": ["The slab was started in the crystal's magnetic order, and no other was tried at the face.", "The surface stress is rough: in our test on one face of a metal, it went from 0.8 to 1.9 N/m with the mesh and the thickness.", "The moments are sizes, for each element's outermost atoms, however deep those lie. Each is within a sphere whose radius is about 0.4 of its atom's shortest bond, so a change in that bond at the face changes the value by that alone.", "The cut leaves half of one plane on each side, and a face that ends in a whole plane can have very different values.", "The cut breaks 26.8 Y–Fe (3.25 Å), 26.8 Y–Si (2.98 Å) and 6.7 Si–Si (2.39 Å) bonds per nm², for the two new faces together.", "The slab is bare and stoichiometric. A learned potential (PET-OMat) chose its cut and starting positions, from which r²SCAN relaxed it. A reconstruction may have been missed, and no other thickness was tried.", "The remaining notes are on the crystal's structure and ground state.", "r²SCAN can give a metal moments that are too large, or that the real one lacks, and can choose the wrong order."], "caution": "The crystal's structure or ground state is in some doubt; see the notes after the results.", "values": {"surface_energy_J_per_m2": 2.11, "work_function_eV": 2.49, "tensile_surface_stress_averaged_over_directions_N_per_m": 1.8, "outer_atoms_move_out_from_slab_middle_A": {"Y": -0.25}, "moment_within_spheres_of_topmost_atoms_μB": {"Fe": 2.56}, "their_moment_within_spheres_in_the_crystal_μB": {"Fe": 2.6}}, "structure": {"cell": {"a": 3.863, "c": 10.454}, "sites": [["Y", "2a", 0, 0, 0], ["Fe", "4d", 0, 0.5, 0.25], ["Si", "4e", 0, 0, 0.3857]], "relaxed_in": "r²SCAN", "starting_structure": "a calculated one from the Materials Project", "slab": {"atoms": 30, "thickness_A": 15.7, "surface_cell": {"a": 5.46, "b": 5.46, "gamma": 90.0}}}, "ground_state": {"method": "r²SCAN", "program": "dft", "energy_above_hull_meV_per_atom": 0, "magnetic_order": "ferromagnetic"}, "notes_on_the_results": {"notes": ["Another cut of this face gives 1.99 J/m², as the mean of its two sides.", "The remaining notes are on the crystal's structure and ground state.", "Learned potentials relaxed some other structures of this formula and put them higher, and DFT didn't calculate them, so one may still be lower."]}, "run_times": {"this_property": ["The learned potential PET-OMat, first guess at the structure, which DFT may not use (5 atoms): 10 s on 4 vCPUs (AMD EPYC).", "The learned potential PET-OMat, screening and relaxations of candidate slabs, 3 runs (at most 96 atoms): from 31 s (1 face) to 1.9 min (12 faces) on 16 vCPUs, summing to 3.1 min.", "r²SCAN relaxation in a fixed cell, 5 runs (spin-polarised, cell with vacuum): from 29 s (15 atoms, 100 k-points, 5 steps) to 2.3 min (30 atoms, 40 k-points, 6 steps) on 16 vCPUs (AMD EPYC), summing to 6.6 min.", "r²SCAN single point, 8 runs (spin-polarised): from 30 s (15 atoms, 196 k-points, cell with vacuum) to 1.7 min (25 atoms, 98 k-points, cell with vacuum) on 16 vCPUs (AMD EPYC), summing to 7.8 min.", "r²SCAN single point, 2 runs (5 atoms, 2,548 k-points, spin-polarised): 70 s to 2.1 min each on 4 vCPUs (AMD EPYC).", "Together these used 4.9 vCPU-hours.", "These runs were for 5 cuts of its faces together."]}}